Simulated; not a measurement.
{"formula": "Cu2BeSnS4", "space_group": "I-42m", "property": "point defect", "of": {"defect": "Al on Be's site"}, "method": {"name": "DD-RSH-CAM supercell at one k-point, with the atoms held where r²SCAN left them after a search in PBEsol, and corrected for its size", "program": "VASP 6.6.1, with our DFT code for the band gap and the permittivities, and pydefect 0.10.1 for the correction", "known_error": "Seventeen donors' levels were 0.19 eV from measured ones on average, but the six deeper than 0.1 eV were 0.4 off and the worst 1.7."}, "notes": ["Those differ slightly, which adds to the error of any difference between the runs, and can by itself fail a check.", "Only the nearest neighbours are listed, so longer bonds may be left out.", "A shallow level's depth isn't the hybrid's own, since the model takes its mass and permittivity from the study in r²SCAN.", "The remaining notes are on the crystal's structure and ground state.", "r²SCAN puts Cu's and Ag's filled d levels too high, so such a compound's gap is typically 0.6 to 1.1 eV too narrow, and can close."], "caution": "Some of these results are doubtful; see the notes after them.", "values": {"host_band_gap_eV": 1.53, "stable_charges": [1, 0], "further_charges_may_be_stable": true, "transition_levels": [{"charges": "+1/0", "above_valence_band_eV": 1.51, "below_conduction_band_eV": 0.03, "kind": "shallow donor"}]}, "structure": {"cell": {"a": 5.23, "c": 10.712}, "sites": [["Cu", "4d", 0, 0.5, 0.25], ["Be", "2a", 0, 0, 0], ["Sn", "2b", 0, 0, 0.5], ["S", "8i", 0.2243, 0.2243, 0.1255]], "relaxed_in": "r²SCAN", "starting_structure": "a calculated one, made by putting other elements into a structure from the Materials Project or the Crystallography Open Database and relaxing it with the learned potential PET-OMat"}, "ground_state": {"method": "r²SCAN", "program": "our DFT code", "energy_above_hull_meV_per_atom": 26, "magnetic_order": "none"}, "notes_on_the_results": {"notes": ["Charges from +1 to −1 were calculated, in a supercell of 48 atoms whose images lie 9.9 Å apart. There, at one mean-value k-point, away from Γ, VASP relaxed ten defect structures with PBEsol, and then, with r²SCAN, the best at each charge that the defect held. A relaxation stops, often at its first step in the second functional, once it is predicted to gain under 4 meV more in the first or 8 meV in the second, and that gain is counted. One that runs out of steps may have up to 50 meV left. The size correction (after Kumagai and Oba) uses a static permittivity of 9.6 to 10.8 by axis, from our DFT code's perturbation theory with r²SCAN. That functional gives this crystal a direct gap of only 0.34 eV, so the permittivity is a rough one, from a coarse k-mesh that avoids the points of high symmetry.", "VASP then ran DD-RSH-CAM on three of the defect's structures and on the perfect cell, with the atoms held. Those are the states that were stable in r²SCAN or might become so, and the hybrid hasn't tested any other charge. The valence-band top is the perfect cell's highest level, moved by r²SCAN's step from its k-point to the true top, and the gap of 1.5 eV is DD-RSH-CAM's by our DFT code. These values leave out spin–orbit coupling, which hardly changes the ground state's gap. DD-RSH-CAM's share of exact exchange falls from 100% at short range to 11% at long range, which is the inverse of the crystal's electronic permittivity, and is half way between at 0.4 Å. In our tests DD-RSH-CAM gives Cu₂O its measured gap, but makes those of CuCl, CuBr and CuI 0.5 to 0.8 eV too wide.", "As the Fermi level rises through the gap, the defect's charge goes from +1 to 0. (+1/0) is shallow: no deeper state of its electron was found, and a hydrogen-like model with a calculated band mass of 0.21 free-electron masses binds it by roughly 0.026 eV. No negative state was found to be stable in the gap (though the crossing (+1/−1) lies only 0.15 eV inside the conduction band).", "Counting from the valence-band top, the study from r²SCAN's energies, in HSE06's gap of 1.2 eV, has (+1/0) shallow, about 0.026 eV from the conduction-band bottom by a hydrogen-like model.", "At a charge of +1, it has 4 S at 2.25 Å, where Be had 4 S at 2.13 Å.", "In DD-RSH-CAM some of the charge is in a band at a charge of 0, so that state is left out.", "At a charge of −1 the extra electrons spread widely from each of the search's usual starting structures that settled in PBEsol, whose conduction band lies too low. So four distorted starting structures were relaxed again at a k-point where that band lies 0.23 eV higher. None gave a settled structure with those electrons localised in the gap. A DX centre isn't ruled out.", "These further numbers aren't settled. A state at a charge of 0 isn't counted, since some of the charge is in a band. If it is counted, then by DD-RSH-CAM's own states, at +1, 0 and −1, (+1/0) lies 0.13 eV inside the conduction band. The energy of so spread an electron depends on the cell. At its one k-point, the perfect crystal's lowest empty level lies 0.52 eV above the conduction-band bottom, and the electron gains up to 0.22 eV by exchange with itself."]}, "run_times": {"this_property": ["Our DFT code, r²SCAN DFPT permittivity and Born charges with their ground state (8 atoms, 245 k-points, further k-points of its own for the field's response): 51 s on 16 vCPUs (AMD EPYC).", "Our DFT code, RPA@r²SCAN dielectric matrix at one q-point with its ground state (8 atoms, 9 k-points, 1,315 empty bands, 150 eV screening cutoff): 34 s on 16 vCPUs (AMD EPYC).", "Our DFT code, DD-RSH-CAM single point (8 atoms, 5×5×5 k-mesh): 41 s on 16 vCPUs (AMD EPYC).", "Our DFT code, DD-RSH-CAM's screened stand-in single point with band energies (8 atoms, 5×5×5 k-mesh, bands at 1 k-point): 50 s on 16 vCPUs (Intel Xeon).", "Our DFT code, HSE06 single point with band energies (8 atoms, 5×5×5 k-mesh, bands at 1 k-point): 39 s on 16 vCPUs (AMD EPYC).", "Our DFT code, r²SCAN single point with band energies (8 atoms, 147 k-points, bands at 4 k-points): 9 s on 4 vCPUs (AMD EPYC).", "Our DFT code, r²SCAN DFPT permittivity and Born charges with their ground state (8 atoms, 75 k-points): 4.8 min on 4 vCPUs (AMD EPYC).", "Our DFT code, r²SCAN DFPT Γ-point phonons with their ground state (8 atoms, 75 k-points): 15 min on 4 vCPUs (AMD EPYC).", "pydefect, finite-size charge corrections, 12 runs: 1 to 2 s each on 4 vCPUs (AMD EPYC), summing to 23 s.", "Its runs, timed or not, include those on the perfect crystal, and the semilocal search for the defect's structures."]}}